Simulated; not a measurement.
{"formula": "MnCu4Au", "space_group": "Cmmm", "property": "electric field gradients and quadrupole couplings", "method": {"name": "r²SCAN", "program": "dft", "known_error": "These runs use the DFT code's usual PAW data, as the ground state did."}, "notes": ["The gradients are for atoms at rest. Vzz is the tensor's principal value of largest size. A coupling is the size of eQVzz/h, for the isotope's tabulated quadrupole moment Q (Stone, IAEA, INDC(NDS)-0833, 2021). A site's number counts its element's sites in the structure's order.", "Spin–orbit coupling is left out, which can move the gradients at and beside Au. In our tests it moved some heavy elements' by next to nothing, and Bi's in Bi₂Se₃ by over half.", "At Mn, Cu1 and Cu2, a coarser mesh of k-points may change the gradient by up to a quarter, or by 0.04 × 10²¹ V/m² where it is small.", "The gradients are those of the magnetic state, whose order, uneven filling of the orbitals or slight distortion can give a site a gradient or an asymmetry that the structure's symmetry forbids. Where it makes a site's atoms differ, the largest is given. An NQR line leaves out the hyperfine field of that order, which would split it.", "The remaining notes are on the crystal's structure and ground state.", "r²SCAN can give a metal moments that are too large, or that the real one lacks, and can choose the wrong order."], "caution": "Some of these results are doubtful; see the notes after them.", "structure": {"cell": {"a": 3.77, "b": 10.951, "c": 3.806}, "sites": [["Mn", "2a", 0, 0, 0], ["Cu", "4i", 0, 0.3253, 0], ["Cu", "4j", 0, 0.175, 0.5], ["Au", "2c", 0.5, 0, 0.5]], "relaxed_in": "r²SCAN", "starting_structure": "a calculated one from the Alexandria database"}, "values": {"sites": {"Mn": {"Vzz_1e21_V_per_m2": 1.97, "asymmetry": 0.17, "isotope": "55Mn", "quadrupole_coupling_size_MHz": 15.7, "highest_NQR_line_MHz": 4.68}, "Cu1": {"Vzz_1e21_V_per_m2": 0.79, "asymmetry": 0.86, "isotope": "63Cu", "quadrupole_coupling_size_MHz": 4.22, "highest_NQR_line_MHz": 2.36}, "Cu2": {"Vzz_1e21_V_per_m2": -0.42, "asymmetry": 0.58, "isotope": "63Cu", "quadrupole_coupling_size_MHz": 2.25, "highest_NQR_line_MHz": 1.19}, "Au": {"Vzz_1e21_V_per_m2": 2.65, "asymmetry": 0.58, "Vzz_axis": "along a", "isotope": "197Au", "quadrupole_coupling_size_MHz": 35.0, "highest_NQR_line_MHz": 18.5}}}, "ground_state": {"method": "r²SCAN", "program": "dft", "energy_above_hull_meV_per_atom": 48, "magnetic_order": "antiferromagnetic"}, "notes_on_the_results": {"notes": ["At Au, a coarser mesh of k-points changes the gradient by 20%.", "By Löwdin's projections in the DFT code, Au's d orbitals hold 9.69 electrons, and dxy + dx²−y² − (dxz + dyz)/2 − dz² is +0.01, with z along the axis of Vzz. These counts move charge from anions to cations, so they compare only between sites with like neighbours, and to about 0.03 electron. A positive imbalance makes Vzz more positive, but uneven p orbitals, which aren't counted, often outweigh it.", "The gradient at Au is less sure than the known error says. Those of linear gold(I) were 11 to 38% too small, and those of square-planar gold(III) up to 1.9 mm/s off, most of all where the measured one is near zero.", "Where the asymmetry is near 1, Vzz's sign and axis say little."]}, "run_times": {"this_property": ["r²SCAN single point with electric field gradients (12 atoms, 1,152 k-points, spin-polarised): 58 s on 16 vCPUs (Intel Xeon).", "r²SCAN single point with electric field gradients on a coarser k-mesh as a check (12 atoms, 640 k-points, spin-polarised): 70 s on 16 vCPUs (Intel Xeon).", "r²SCAN single point (12 atoms, 640 k-points, spin-polarised): 38 s on 16 vCPUs (AMD EPYC).", "Together these used 44 vCPU-minutes."]}}